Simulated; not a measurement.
{"formula": "CoGa2O4", "space_group": "Imma", "property": "a calculation that gave no result", "of": "the electronic and static permittivities, Born charges and optical vibrations at Γ", "method": {"name": "the dielectric response, starting from the crystal as relaxed in HSEsol", "program": "our DFT code", "in_general": "Perturbation theory gives the electronic permittivity and Born charges, without dispersion corrections. Where it can't take the ground state's functional, the crystal is relaxed in another. Harmonic vibrations give the ions' part. Against measurements, r²SCAN's electronic permittivity was typically 5% off (HSE06's 2%), at worst 31% high or 66% low, and the top frequency 3%. Across 120 crystals, r²SCAN's static permittivity was typically 4% off below 20, and 21% above. Our DFT code gives the electrons' response and force constants. A repeat uses VASP. Our own scripts take slopes where VASP gives only forces or Berry phases, impose symmetry and sum rules, find the modes, and apply Gonze and Lee's formulas.", "caveats": ["The real crystal is a cubic spinel with somewhat over half its Co on octahedral sites, mixed with Ga, and the rest on tetrahedral ones. This is an ordered model with all of it on octahedral sites, in Imma, whose a and b axes lie at 45° to the cube's."]}, "notes": ["Its times may leave out other runs that it had begun."], "structure": {"cell": {"a": 5.737, "b": 5.876, "c": 8.282}, "sites": [["Co", "4c", 0.25, 0.25, 0.25], ["Ga", "4a", 0, 0, 0], ["Ga", "4e", 0, 0.25, 0.6343], ["O", "8h", 0, 0.0051, 0.2352], ["O", "8i", 0.2349, 0.25, 0.9982]], "relaxed_in": "HSEsol", "starting_structure": "a calculated one from the Alexandria database"}, "notes_on_the_results": {"notes": ["It was stopped before it finished."]}, "run_times": {"this_calculation": ["Our DFT code, HSEsol DFPT Γ-point phonons with their ground state (28 atoms, 18 k-points, spin-polarised): 2.5 h on 16 vCPUs (Intel Xeon).", "Our DFT code, HSEsol single point (28 atoms, 36 k-points, spin-polarised): 5.6 min on 16 vCPUs (AMD EPYC).", "Our DFT code, HSEsol DFPT permittivity and Born charges with their ground state, unfinished (28 atoms, 36 k-points, spin-polarised): 6.3 h on 16 vCPUs (AMD EPYC).", "Together these used 142 vCPU-hours."]}}